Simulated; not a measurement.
{"formula": "Na2Lu2B2TeO10", "space_group": "P2_1/c", "property": "large polarons", "method": {"name": "r²SCAN, by Fröhlich's model and Feynman's solution of it, from the band masses, the Born charges and the vibrations at Γ", "program": "dft", "known_error": "In our tests on six simple semiconductors and halides, the electrons' coupling lay within 20% of the value that follows from measurements in five (listed by Devreese, arXiv:cond-mat/0004497) and was half of it in CuCl (whose measured phonon we took from memory), and holes, edges of d or f bands and compounds of Pb, Bi or Po weren't tested."}, "notes": ["Spin–orbit coupling is left out. Where an edge is made of the levels of Te, other than s levels, it can change that carrier's mass severalfold, and the other values change with the mass.", "Masses are in electron masses, at the polar phonons' energy from each band edge, and α is the Fröhlich coupling. The model leaves out short-range forces, which can trap a carrier whatever its α.", "Here k is in the reciprocal vectors of the cell that is given.", "The remaining notes are on the crystal's structure and ground state.", "The gap in r²SCAN is typically 20 to 30% too narrow, by our tests."], "caution": "Some of these results are doubtful; see the notes after them.", "structure": {"cell": {"a": 6.245, "b": 9.818, "c": 6.652, "beta": 103.54}, "sites": [["Na", "4e", 0.4158, 0.1109, 0.8307], ["Lu", "4e", 0.1265, 0.6663, 0.0225], ["B", "4e", 0.3378, 0.1, 0.3727], ["Te", "2a", 0, 0, 0], ["O", "4e", 0.0041, 0.1519, 0.8211], ["O", "4e", 0.1628, 0.6166, 0.3623], ["O", "4e", 0.1964, 0.0612, 0.4911], ["O", "4e", 0.2919, 0.063, 0.1616], ["O", "4e", 0.4774, 0.6718, 0.0516]], "relaxed_in": "r²SCAN", "starting_structure": "a measured one from the Crystallography Open Database"}, "values": {"electron_frohlich_coupling": 2.62, "electron_polaron_binding_meV": 167, "electron_polaron_mass_m_e": 1.1, "hole_frohlich_coupling": null, "hole_polaron_binding_meV": null, "hole_polaron_mass_m_e": null, "mean_longitudinal_polar_phonon_meV": 61}, "ground_state": {"method": "r²SCAN", "program": "dft", "energy_above_hull_meV_per_atom": 0, "magnetic_order": "none"}, "notes_on_the_results": {"notes": ["ε∞ is 3.23 and ε₀ is 9.57, and 1/ε∞ − 1/ε₀, as a mean over directions, is 0.205. The longitudinal polar modes that screen most lie between 25 and 156 meV. One mean stands for them only roughly.", "Electrons, at Γ: the conductivity mass is 0.66, and α uses ⟨√m⟩² = 0.67. Summed over the polar modes, α is 2.62, and with a mean phonon of 61 meV the length √(ħ/2mω) is 9.6 Å. The polaron is bound by 167 meV, and its mass is 1.1.", "Holes, at a point near k = (0.13, 0.01, −0.29): the conductivity mass is 11, and α uses ⟨√m⟩² = 14. Summed over the polar modes, α is 12.17, and with a mean phonon of 61 meV the length √(ħ/2mω) is 2.1 Å. The polaron is bound by 1130 meV, and its mass is 10000. With the band's anisotropy, the coupling is taken to add to the polaron's mass as α = 15.66 would in a round band. By direction and band, the masses run from about 4.6 to 58 or more, so one mass stands for them only roughly. The polaron's binding and mass are unsure, since so strongly coupled a carrier may well trap itself and hop, which a large polaron's model doesn't describe. None of these numbers for the holes counts as a value, since in r²SCAN another valley at a point near k = (0.12, 0.33, −0.38), or a flat stretch of the band, lies within 0.05 eV of their edge, and the model leaves that out."]}, "run_times": {"this_property": ["r²SCAN DFPT Γ-point phonons, permittivity and Born charges with their ground state (34 atoms, 24 k-points, further k-points of its own for the field's response): 6.9 min on 16 vCPUs (Intel Xeon).", "r²SCAN single point with band energies, 5 runs (34 atoms, 24 k-points): from 15 s (bands at 15 k-points) to 1.7 min (bands at 393 k-points) on 16 vCPUs (Intel Xeon), summing to 4.0 min.", "r²SCAN single point with band energies (34 atoms, 24 k-points, bands at 1 k-point): 40 s on 4 vCPUs (Intel Xeon).", "Together these used 3.0 vCPU-hours."]}}